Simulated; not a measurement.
{"title": "The residual resistivity of Al (fcc) with Mg on sites of Al, 12.0 for each 100 of all its sites", "composition, at.%": {"Al": 88.0, "Mg": 12.0}, "the perfect crystal": "Al (fcc), Fm-3m (225)", "series": ["The residual resistivity of Al (fcc) with Mg on sites of Al", "The residual resistivity of Al (fcc) with defects, about 12 for each 100 of all the crystal's sites", "The residual resistivity of metals with Mg on sites of the host, about 12 for each 100 of all the crystal's sites"], "method": "The Kubo–Greenwood formula, summed by our own script on the levels and velocities of plane-wave PAW DFT in VASP 6.6.1, in r²SCAN, PBEsol and LDA, all on structures that PBEsol relaxed at 400 eV on 2×2×2 k-points. Each method has one self-consistent run on each cell, on 8 other inequivalent k-points, at 400 eV, with a Gaussian smearing of 0.1 eV and the PBE PAW datasets Mg and Al. The runs have no spin, and no moments were tried. A periodic cell conducts perfectly by itself, so each one's conductivity, as a mean over directions, was summed with an added scattering rate η of 0.1 to 0.5 eV (a Lorentzian's half width), and fitted to 1/(ρ + aη) + cη. The result is the cells' mean ρ, and the extrapolation is our own. The atoms are at rest, so it leaves out phonons, as well as grain boundaries, surfaces, spin–orbit coupling and localisation beyond the cell.", "structures found by": "Three supercells of different shapes each had 208 Al sites. In each, 25 random Al atoms were replaced by Mg. Each cell was shaken and relaxed on the learned potential PET-MAD, and PBEsol then relaxed its atoms and its cell. The disorder is frozen in, and wasn't annealed. We didn't calculate whether the crystal would hold so much, or would hold it in this form, so a real film may instead have other defects, clusters or a second phase.", "our tests": "We compared about 680 of our results with about 3 defects for each 100 sites, in PBEsol, with the dilute limit by another method and program, which they needn't match exactly. In hosts with ample carriers, about 530 defects with no spin gave a median of 0.99 times that limit, with four fifths between 0.78 and 1.22 times, and all between 0.3 and 2.5. Another 70 weak scatterers, whose limit is under 5 µΩ·cm, gave 0.8 to 2.3 times, and 34 that were run with spin 0.2 to 1.9. In semimetals and other hosts with few carriers, 46 gave 0.1 to 3.3 times. That leaves out the cases that we call unresolved and ten whose guests lay in another place, and no larger amount was compared. The functionals share these errors, so their spread is no bound on them.", "lab check": "This method narrowly passed its lab check on crystals. r²SCAN (or PBEsol, for three with moments) was off by a factor of 1.32 on average, where our limit for passing is 1.35, against the measured residual resistivities of 21 crystals with 2 to 26% of vacancies or solutes. It gave 0.6 to 1.3 times the measured value, but 3.5 times for one nitride whose perfect crystal is unstable. It put in the right order all ten pairs that differ only in amount, and whose measured values differ by over 20%. None had interstitials or exchanged atoms, and none was of NiAl, TiN, Ru, Mo, Rh or Ir.", "results": {"r²SCAN": {"the residual resistivity, in µΩ·cm": 4.2, "the same from each cell alone, µΩ·cm": [4.5, 4.3, 3.7], "the same from η of 0.2 to 0.6 eV, µΩ·cm": 4.6, "the same for the perfect crystal, which should give zero, µΩ·cm": 0.0, "states at the Fermi level, per eV and atom": 0.36, "the perfect crystal's states there": 0.41}, "PBEsol": {"the residual resistivity, in µΩ·cm": 4.4, "the same from each cell alone, µΩ·cm": [4.8, 4.5, 3.9], "the same from η of 0.2 to 0.6 eV, µΩ·cm": 4.8, "the same for the perfect crystal, which should give zero, µΩ·cm": 0.1, "states at the Fermi level, per eV and atom": 0.39, "the perfect crystal's states there": 0.43}, "LDA": {"the residual resistivity, in µΩ·cm": 4.4, "the same from each cell alone, µΩ·cm": [4.9, 4.4, 3.9], "the same from η of 0.2 to 0.6 eV, µΩ·cm": 4.9, "the same for the perfect crystal, which should give zero, µΩ·cm": 0.1, "states at the Fermi level, per eV and atom": 0.4, "the perfect crystal's states there": 0.42}}, "the methods' range, as % of their mean": 5, "the resistivity over the number of defects for each 100 of all the sites, µΩ·cm": {"r²SCAN": 0.35, "PBEsol": 0.37, "LDA": 0.37}, "each element's rough share of the states at the Fermi level within the atoms' spheres, in r²SCAN, %": {"Al": 91, "Mg": 9}, "the relaxed cells, in PBEsol": {"density, g/cm³": 2.63, "the perfect crystal's density, g/cm³": 2.76, "swelling over the perfect crystal with as many sites, % by volume (unsure by 0.5 points or more)": 3.9, "the largest principal strain of any cell against the perfect crystal, at equal volumes, % (unsure by up to 2 points)": 0.3, "rms move of the atoms from their sites, Å": 0.04, "shortest and typical distance from an atom of the first element to the nearest of the second, Å": {"Mg–Mg": [2.88, 2.92], "Mg–Al": [2.84, 2.87], "Al–Al": [2.78, 2.83]}}, "the first cell": {"vectors, Å": [[4.094, -10.177, 10.18], [4.059, -8.124, -12.184], [14.251, 6.091, 0.016]], "atoms, Å": [["Mg", 16.29, -14.25, -2.0], ["Mg", 20.39, -10.17, -1.98], ["Mg", 16.29, -12.16, 0.04], ["Mg", 8.13, -6.12, -10.15], ["Mg", 6.1, -10.19, -8.15], ["Mg", 12.22, -4.08, -8.1], ["Mg", 6.11, -12.21, -6.07], ["Mg", 16.27, -6.12, -2.0], ["Mg", 10.19, -14.22, 0.04], ["Mg", 6.1, -8.17, -6.07], ["Mg", 8.17, -10.17, -2.0], ["Mg", 14.28, -10.16, 4.1], ["Mg", 6.1, -6.11, -4.06], ["Mg", 10.21, -4.1, -2.02], ["Mg", 18.34, -4.06, 6.11], ["Mg", 20.36, -8.14, 4.09], ["Mg", 6.09, -4.08, -2.0], ["Mg", 8.11, -2.02, -2.04], ["Mg", 10.22, 0.01, -2.06], ["Mg", 4.06, -8.14, 0.03], ["Mg", 10.22, -2.03, 0.08], ["Mg", 10.14, -8.14, 6.12], ["Mg", 12.21, -6.09, 6.12], ["Mg", 14.29, -4.05, 6.11], ["Mg", 12.22, 4.06, 0.02], ["Al", 18.32, -4.09, -10.14], ["Al", 18.27, -6.14, -8.11], ["Al", 18.28, -8.16, -6.08], ["Al", 16.25, -12.13, -4.01], ["Al", 18.3, -10.12, -4.04], ["Al", 20.37, -8.14, -4.03], ["Al", 18.33, -12.16, -2.03], ["Al", 12.2, -6.15, -10.13], ["Al", 14.29, -4.1, -10.1], ["Al", 16.28, -2.04, -10.1], ["Al", 10.2, -10.18, -8.1], ["Al", 12.22, -8.14, -8.1], ["Al", 14.27, -6.13, -8.08], ["Al", 16.28, -4.08, -8.1], ["Al", 10.19, -12.2, -6.08], ["Al", 12.22, -10.16, -6.08], ["Al", 14.24, -8.15, -6.08], ["Al", 16.27, -6.12, -6.07], ["Al", 18.24, -4.09, -6.05], ["Al", 10.19, -14.22, -4.06], ["Al", 12.21, -12.17, -4.06], ["Al", 14.23, -10.15, -4.05], ["Al", 16.27, -8.15, -4.06], ["Al", 18.31, -6.12, -4.03], ["Al", 10.16, -16.27, -2.04], ["Al", 12.22, -14.21, -2.05], ["Al", 14.2, -12.15, -2.02], ["Al", 16.27, -10.12, -2.02], ["Al", 18.33, -8.13, -1.99], ["Al", 18.33, -10.14, 0.04], ["Al", 20.37, -8.12, 0.07], ["Al", 6.08, -8.13, -10.16], ["Al", 10.11, -4.06, -10.15], ["Al", 8.19, -8.16, -8.11], ["Al", 10.19, -6.13, -8.09], ["Al", 14.29, -2.01, -8.08], ["Al", 16.27, 0.0, -8.13], ["Al", 8.22, -10.18, -6.05], ["Al", 10.22, -8.15, -6.08], ["Al", 12.23, -6.13, -6.06], ["Al", 14.28, -4.08, -6.06], ["Al", 16.28, -2.03, -6.07], ["Al", 8.18, -12.22, -4.05], ["Al", 10.23, -10.17, -4.06], ["Al", 12.22, -8.15, -4.05], ["Al", 14.24, -6.12, -4.06], ["Al", 16.26, -4.07, -4.05], ["Al", 8.16, -14.19, -2.02], ["Al", 10.22, -12.2, -2.03], ["Al", 12.21, -10.16, -2.0], ["Al", 14.22, -8.16, -2.0], ["Al", 18.33, -4.09, -2.0], ["Al", 8.16, -16.28, 0.05], ["Al", 12.23, -12.17, 0.03], ["Al", 14.23, -10.13, 0.04], ["Al", 16.28, -8.16, 0.05], ["Al", 18.35, -6.1, 0.05], ["Al", 14.22, -12.2, 2.07], ["Al", 16.32, -10.15, 2.07], ["Al", 18.32, -8.13, 2.04], ["Al", 4.02, -8.13, -8.13], ["Al", 6.08, -6.11, -8.08], ["Al", 8.15, -4.04, -8.07], ["Al", 8.19, -6.1, -6.11], ["Al", 10.19, -4.08, -6.07], ["Al", 12.25, -2.04, -6.08], ["Al", 14.24, -0.01, -6.08], ["Al", 6.09, -10.18, -4.01], ["Al", 8.21, -8.14, -4.05], ["Al", 10.22, -6.14, -4.07], ["Al", 12.26, -4.09, -4.08], ["Al", 14.27, -2.05, -4.05], ["Al", 16.26, -0.02, -4.02], ["Al", 6.09, -12.23, -2.01], ["Al", 10.23, -8.12, -2.0], ["Al", 12.26, -6.14, -2.01], ["Al", 14.23, -4.07, -2.01], ["Al", 16.25, -2.06, -2.01], ["Al", 8.13, -12.19, 0.05], ["Al", 10.21, -10.16, 0.04], ["Al", 12.22, -8.13, 0.03], ["Al", 14.24, -6.11, 0.05], ["Al", 16.26, -4.08, 0.05], ["Al", 8.15, -14.22, 2.06], ["Al", 10.19, -12.17, 2.07], ["Al", 12.2, -10.15, 2.04], ["Al", 14.27, -8.12, 2.04], ["Al", 16.29, -6.11, 2.04], ["Al", 18.33, -4.09, 2.09], ["Al", 16.34, -8.12, 4.08], ["Al", 18.32, -6.11, 4.07], ["Al", 4.02, -6.1, -6.1], ["Al", 6.08, -4.04, -6.11], ["Al", 8.11, -2.04, -6.1], ["Al", 4.01, -8.15, -4.02], ["Al", 8.16, -4.08, -4.13], ["Al", 10.22, -2.07, -4.1], ["Al", 12.29, 0.0, -4.06], ["Al", 14.25, 2.03, -4.03], ["Al", 6.1, -8.13, -2.01], ["Al", 8.18, -6.16, -1.98], ["Al", 12.3, -2.04, -2.03], ["Al", 14.27, -0.01, -2.0], ["Al", 6.11, -10.18, 0.03], ["Al", 8.15, -8.13, 0.05], ["Al", 10.2, -6.13, 0.05], ["Al", 12.27, -4.1, 0.05], ["Al", 14.27, -2.05, 0.04], ["Al", 16.27, 0.0, 0.03], ["Al", 6.11, -12.17, 2.04], ["Al", 8.15, -10.16, 2.04], ["Al", 10.18, -8.13, 2.05], ["Al", 12.23, -6.1, 2.05], ["Al", 14.26, -4.07, 2.06], ["Al", 16.28, -2.04, 2.07], ["Al", 8.16, -12.17, 4.07], ["Al", 10.18, -10.18, 4.06], ["Al", 12.21, -8.13, 4.03], ["Al", 14.29, -6.12, 4.04], ["Al", 16.3, -4.07, 4.05], ["Al", 14.3, -8.1, 6.1], ["Al", 16.32, -6.14, 6.13], ["Al", 4.03, -4.04, -4.06], ["Al", 6.06, -2.01, -4.1], ["Al", 8.1, 0.03, -4.1], ["Al", 4.01, -6.1, -2.01], ["Al", 12.27, 2.02, -2.03], ["Al", 14.29, 4.04, -2.02], ["Al", 6.12, -6.12, 0.05], ["Al", 8.14, -4.12, 0.1], ["Al", 12.28, 0.02, 0.05], ["Al", 14.29, 2.01, 0.02], ["Al", 6.13, -8.14, 2.07], ["Al", 8.15, -6.12, 2.07], ["Al", 10.19, -4.1, 2.07], ["Al", 12.26, -2.04, 2.08], ["Al", 14.27, -0.02, 2.06], ["Al", 6.14, -10.17, 4.06], ["Al", 8.13, -8.15, 4.06], ["Al", 10.16, -6.09, 4.04], ["Al", 12.21, -4.05, 4.05], ["Al", 14.26, -2.01, 4.07], ["Al", 16.3, -0.01, 4.07], ["Al", 6.13, -12.2, 6.13], ["Al", 8.12, -10.19, 6.11], ["Al", 16.31, -1.98, 6.11], ["Al", 12.21, -8.18, 8.17], ["Al", 14.29, -6.15, 8.16], ["Al", 16.32, -4.07, 8.16], ["Al", 2.03, -4.06, -2.02], ["Al", 4.04, -2.02, -2.01], ["Al", 6.04, -0.02, -2.01], ["Al", 4.05, -4.08, 0.04], ["Al", 6.08, -2.03, 0.06], ["Al", 8.11, 0.02, 0.06], ["Al", 10.19, 1.98, 0.05], ["Al", 4.08, -6.09, 2.06], ["Al", 6.11, -4.08, 2.06], ["Al", 8.13, -2.05, 2.09], ["Al", 10.2, 0.0, 2.1], ["Al", 12.23, 1.99, 2.08], ["Al", 4.09, -8.11, 4.04], ["Al", 6.13, -6.1, 4.07], ["Al", 8.14, -4.07, 4.08], ["Al", 10.18, -2.04, 4.07], ["Al", 12.21, -0.02, 4.1], ["Al", 6.15, -8.11, 6.1], ["Al", 8.13, -6.08, 6.1], ["Al", 10.16, -4.04, 6.1], ["Al", 12.19, -2.03, 6.11], ["Al", 6.14, -10.17, 8.16], ["Al", 8.12, -8.14, 8.17], ["Al", 10.14, -6.07, 8.16], ["Al", 2.04, -2.04, 0.02], ["Al", 4.05, -0.03, 0.0], ["Al", 6.09, 2.0, -0.01], ["Al", 2.05, -4.1, 2.03], ["Al", 4.1, -2.05, 2.03], ["Al", 6.13, -0.04, 2.06], ["Al", 4.13, -4.09, 4.06], ["Al", 4.12, -6.12, 6.09], ["Al", 4.12, -8.11, 8.13], ["Al", 0.05, -0.01, -0.01]]}, "run_times": ["relaxations with the learned potential PET-MAD, and not DFT, 4 runs (208 atoms): 35 to 49 s each on 4 vCPUs (AMD EPYC).", "PBEsol relaxation, in VASP, 4 runs (208 atoms): 243 to 460 s each on 32 vCPUs (AMD EPYC, Intel Xeon).", "r²SCAN single point with optical matrix elements, in VASP, 6 runs (208 atoms): 614 to 1,655 s each on 32 vCPUs (AMD EPYC, Intel Xeon).", "PBEsol single point with optical matrix elements, in VASP, 6 runs (208 atoms): 307 to 664 s each on 32 vCPUs (AMD EPYC, Intel Xeon).", "LDA single point with optical matrix elements, in VASP, 6 runs (208 atoms): 200 to 846 s each on 32 vCPUs (AMD EPYC, Intel Xeon)."]}